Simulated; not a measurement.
{"formula": "Ca2LaMg", "space_group": "P4mm", "property": "plasma frequency and Fermi velocity", "method": {"name": "r²SCAN", "program": "The DFT code and BoltzTraP2 26.3.1", "known_error": "In our tests on 28 metals, its plasma frequencies missed the measured ones by 13% in the median and were mostly too high, most of all in the magnets Fe and FeSn, at 1.7 and 2.6 times the measured."}, "notes": ["BoltzTraP2 interpolated the bands from 355 irreducible k-points. The sums over the Fermi surface are at 300 K, without spin–orbit coupling. The plasma frequency is Drude's, unscreened. All electrons are taken to have one mean free path λ, which isn't calculated. Correlations that make electrons heavier are left out.", "These are the figures of the magnetic order that is given, and can change much with that order.", "The remaining notes are on the crystal's structure and ground state.", "r²SCAN can give a metal moments that are too large, or that the real one lacks, and can choose the wrong order."], "structure": {"cell": {"a": 3.961, "c": 9.486}, "sites": [["Ca", "1a", 0, 0, 0], ["Ca", "1b", 0.5, 0.5, 0.2985], ["La", "1a", 0, 0, 0.5823], ["Mg", "1b", 0.5, 0.5, 0.7911]], "relaxed_in": "r²SCAN", "starting_structure": "a calculated one from the Alexandria database"}, "values": {"plasma_frequency_eV": 2.21, "rms_fermi_velocity_1e5_m_per_s": 2.86, "resistivity_times_mean_free_path_1e-16_ohm_m2": 32.8, "lowest_plasma_frequency_eV": 1.31, "highest_plasma_frequency_eV": 2.54, "resistivity_times_mean_free_path_along_best_axis_1e-16_ohm_m2": 26.1, "resistivity_times_mean_free_path_along_worst_axis_1e-16_ohm_m2": 66.7, "spin_polarisation_of_current_percent": -29}, "ground_state": {"method": "r²SCAN", "program": "dft", "energy_above_hull_meV_per_atom": 42, "magnetic_order": "ferromagnetic"}, "notes_on_the_results": {"notes": ["The plasma frequency is 2.54 eV in the ab plane and 1.31 along c, with a root mean square of 2.21.", "The resistivity times λ is 26.1 × 10⁻¹⁶ Ω m² in the ab plane and 66.7 along c, with a harmonic mean of 32.8.", "The mean plasma frequency is 1.32 eV for the majority spin and 1.77 eV for the minority spin, which add in squares. In these sums the two spins have 0.53 and 0.32 states per eV and atom, with root-mean-square velocities of 2.16 and 3.74 × 10⁵ m/s. With one relaxation time, the current's spin polarisation is 29%, in favour of the minority spin."]}, "run_times": {"this_property": ["r²SCAN single point with band energies, 5 runs (4 atoms, 1,568 k-points, spin-polarised): from 22 s (bands at 320 k-points) to 52 s (bands at 60 k-points) on 16 vCPUs, summing to 2.8 min.", "BoltzTraP2, band interpolation and Boltzmann transport, 3 runs (4 atoms, 8 bands): from 4 s (60 irreducible k-points) to 5 s (355 irreducible k-points) on 4 vCPUs (Intel Xeon), summing to 13 s.", "Together these used 46 vCPU-minutes."]}}